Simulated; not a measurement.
{"formula": "CuGa3Cr8Se16", "space_group": "P-4m2", "property": "orbital make-up of the electronic states", "method": {"name": "r²SCAN, with Löwdin's projections of the states", "program": "our DFT code", "known_error": "In our tests on 61 crystals, our DFT code and VASP agreed within 0.05 eV on a centre and 1 point on a share nine times in ten, but another choice of orbitals often changes a share by 10 to 60% of itself, and typically moves a centre by 0.1 eV, or by 0.3 for an early metal's d and 0.7 for a metal's p."}, "notes": ["Our DFT code projects the states on free atoms' orbitals, made orthogonal by Löwdin's method, and our own script averages over energy, so counts and shares are approximate.", "A shell's centre is the mean energy of the middle 80% of its filled states, over all its element's atoms, and its marks are the means around their 10% and 90% points. Its count includes its share of the bonds, so a formally empty shell has one too.", "Energies are from the Fermi level, and states are counted down to −12 eV, or −17 for Ga 4s, Ga 4p, Cr 3d and Se 4p. A shell may have gaps between its marks, so its centre is a mean and needn't be a level. Weight in a distant band can pull a mark far out, and the centre too.", "Densities of states are of both spins, and are converged to about 5%, except beside narrow peaks and in dips. Those at the Fermi level are averaged over about 0.1 eV, so beside a steep edge they take in its tail.", "The rest of the states lies in shells that aren't named, such as most elements' outer s, or in no orbital, as between the atoms. Most metals' empty p shells aren't projected on, so their neighbours' counts and shares take in part of that weight.", "These states are calculated without spin–orbit coupling, which would split Se 4p.", "The remaining notes are on the crystal's structure and ground state.", "Without a U, r²SCAN can turn an insulating sulfide or selenide with moments into a metal, as r²SCAN did GaV₄S₈ in our tests, though most such metals had no gap in HSE06 either.", "r²SCAN can give a metal moments that are too large, or that the real one lacks, and can choose the wrong order."], "structure": {"cell": {"a": 7.488, "c": 10.545}, "sites": [["Cu", "1a", 0, 0, 0], ["Ga", "1c", 0.5, 0.5, 0.5], ["Ga", "2g", 0, 0.5, 0.2478], ["Cr", "4j", 0.2503, 0, 0.3715], ["Cr", "4k", 0.2424, 0.5, 0.8742], ["Se", "4j", 0.2321, 0, 0.6164], ["Se", "4j", 0.2664, 0, 0.1324], ["Se", "4k", 0.2313, 0.5, 0.6333], ["Se", "4k", 0.2697, 0.5, 0.1157]], "relaxed_in": "r²SCAN", "starting_structure": "a calculated one from the Materials Project"}, "values": {"filled_shells": {"Cu 3d": {"electrons_per_atom": 9.7, "centre_eV": -2.44, "lower_mark_eV": -4.0, "upper_mark_eV": -1.4}, "Ga 4s": {"electrons_per_atom": 1.1, "centre_eV": -8.16, "lower_mark_eV": -14.6, "upper_mark_eV": -3.0}, "Ga 4p": {"electrons_per_atom": 1.6, "centre_eV": null, "lower_mark_eV": null, "upper_mark_eV": -2.7}, "Cr 3d": {"electrons_per_atom": 4.7, "centre_eV": -3.02, "lower_mark_eV": -5.4, "upper_mark_eV": -1.7}, "Se 4p": {"electrons_per_atom": 4.6, "centre_eV": -4.02, "lower_mark_eV": -6.2, "upper_mark_eV": -2.0}}, "states_at_the_fermi_level_per_eV_per_atom": 0.24, "mean_states_per_eV_per_atom_in_ranges_from_the_fermi_level": {"−1.5 to 0 eV": 0.19, "−0.3 to 0 eV": 0.14, "0 to 0.3 eV": 0.36, "0 to 1.5 eV": 0.53}, "shares_at_the_fermi_level_percent": {"Cr 3d": 53, "Se 4p": 23, "Ga 4p": 5, "Ga 4s": 5, "Cu 3d": 1, "the rest": 12}, "states_at_the_fermi_level_per_eV_per_atom_of_its_element": {"Cu 3d": 0.058, "Ga 4s": 0.12, "Ga 4p": 0.12, "Cr 3d": 0.45, "Se 4p": 0.098}}, "ground_state": {"method": "r²SCAN", "program": "our DFT code", "energy_above_hull_meV_per_atom": 16, "magnetic_order": "ferromagnetic"}, "notes_on_the_results": {"notes": ["Part of Ga 4p lies far down, among the s bands, which pull its lower mark down to −14.3 eV, and can pull its centre too, which comes out at −7.09 eV, so neither is given as a value.", "Within 1.5 eV of the Fermi level the density of states, per eV and atom and averaged over about 0.1 eV, is highest (0.70) at +1.35 eV. Within 1.5 eV of the Fermi level it is lowest (0.006) at −0.70 eV."]}, "run_times": {"this_property": ["Our DFT code, r²SCAN single point with density of states (28 atoms, 100 k-points, 567-point k-mesh for the density of states, spin-polarised): 11 min on 16 vCPUs (Intel Xeon)."]}}